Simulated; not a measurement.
{"formula": "Ag8Al3", "space_group": "C2/m", "property": "orbital make-up of the electronic states", "method": {"name": "r²SCAN, with Löwdin's projections of the states", "program": "our DFT code", "known_error": "In our tests on 61 crystals, our DFT code and VASP agreed within 0.05 eV on a centre and 1 point on a share nine times in ten, but another choice of orbitals often changes a share by 10 to 60% of itself, and typically moves a centre by 0.1 eV, or by 0.3 for an early metal's d and 0.7 for a metal's p."}, "notes": ["Our DFT code projects the states on free atoms' orbitals, made orthogonal by Löwdin's method, and our own script averages over energy, so counts and shares are approximate.", "A shell's centre is the mean energy of the middle 80% of its filled states, over all its element's atoms, and its marks are the means around their 10% and 90% points. Its count includes its share of the bonds, so a formally empty shell has one too.", "Energies are from the Fermi level, and states are counted down to −12 eV, or −17 for Al 3p. A shell may have gaps between its marks, so its centre is a mean and needn't be a level. Weight in a distant band can pull a mark far out, and the centre too.", "Densities of states are of both spins, and are converged to about 5%, except beside narrow peaks and in dips. Those at the Fermi level are averaged over about 0.1 eV, so beside a steep edge they take in its tail.", "The rest of the states lies in shells that aren't named, such as most elements' outer s, or in no orbital, as between the atoms. Most metals' empty p shells aren't projected on, so their neighbours' counts and shares take in part of that weight."], "caution": "The crystal's structure or ground state is in some doubt; see the notes after the results.", "structure": {"cell": {"a": 9.262, "b": 3.869, "c": 10.552, "beta": 105.37}, "sites": [["Ag", "4i", 0.1842, 0, 0.2747], ["Ag", "4i", 0.2788, 0, 0.9111], ["Ag", "4i", 0.3695, 0, 0.5443], ["Ag", "4i", 0.4536, 0, 0.1828], ["Al", "2a", 0, 0, 0], ["Al", "4i", 0.095, 0, 0.6376]], "relaxed_in": "r²SCAN", "starting_structure": "a calculated one from the Alexandria database"}, "values": {"filled_shells": {"Ag 4d": {"electrons_per_atom": 9.8, "centre_eV": -5.37, "lower_mark_eV": -6.7, "upper_mark_eV": -4.0}, "Al 3p": {"electrons_per_atom": 2.6, "centre_eV": -3.59, "lower_mark_eV": -7.0, "upper_mark_eV": -0.6}}, "states_at_the_fermi_level_per_eV_per_atom": 0.27, "mean_states_per_eV_per_atom_in_ranges_from_the_fermi_level": {"−1.5 to 0 eV": 0.28, "−0.3 to 0 eV": 0.27, "0 to 0.3 eV": 0.25, "0 to 1.5 eV": 0.25}, "shares_at_the_fermi_level_percent": {"Al 3p": 48, "Ag 4d": 13, "the rest": 39}, "states_at_the_fermi_level_per_eV_per_atom_of_its_element": {"Ag 4d": 0.05, "Al 3p": 0.48}}, "ground_state": {"method": "r²SCAN", "program": "our DFT code", "energy_above_hull_meV_per_atom": 28, "magnetic_order": "none"}, "notes_on_the_results": {"notes": ["Within 1.5 eV of the Fermi level the density of states, per eV and atom and averaged over about 0.1 eV, is highest (0.31) at +1.40 eV. Within 1.5 eV of the Fermi level it is lowest (0.21) at +0.75 eV.", "The remaining notes are on the crystal's structure and ground state.", "Started from a learned potential's guess instead, DFT relaxes the crystal into another form, with space group C2/m and 16.58 Å³ per atom, which is 7 meV per atom lower.", "Another structure of this formula, one built by analogy with a form of Au₈Al₃, in space group R-3c, lies 11 meV per atom below the crystal."]}, "run_times": {"this_property": ["Our DFT code, r²SCAN single point with density of states (11 atoms, 10×10×10 k-mesh, 19×19×19 k-mesh for the density of states): 91 s on 16 vCPUs (AMD EPYC)."]}}